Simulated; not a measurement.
{"formula": "PdPtAl", "space_group": "Pnma", "property": "Bader charges", "method": {"name": "r²SCAN, with Bader's analysis of the density", "program": "our DFT code", "known_error": "In our tests on over 100 crystals, our DFT code's and VASP's mean charges of an element differed by 0.01 e in the median, and by about 0.3 e at most, in perchlorates, where our DFT code's match a calculation with all the electrons."}, "notes": ["A Bader charge is not an oxidation state: in a salt it's usually smaller, and in an alloy it also counts how the atoms share the space.", "Our own script averages the atoms' charges, and gives any maximum of the density on a bond between two like atoms of a non-metal or metalloid to those atoms.", "Electrons between the atoms, as in an electride, count as an atom's unless the density has a maximum there.", "The values leave out spin–orbit coupling."], "values": {"mean_charges_e": {"Pd": -0.8, "Pt": -1.28, "Al": 2.08}, "mean_basin_volumes_Å3": {"Pd": 17.5, "Pt": 20.5, "Al": 5.3}}, "structure": {"cell": {"a": 5.41, "b": 4.076, "c": 7.865}, "sites": [["Pd", "4c", 0.1609, 0.25, 0.0678], ["Pt", "4c", 0.0429, 0.25, 0.7129], ["Al", "4c", 0.1859, 0.25, 0.3983]], "relaxed_in": "r²SCAN", "starting_structure": "a calculated one from the Open Quantum Materials Database"}, "ground_state": {"method": "r²SCAN", "program": "our DFT code", "energy_above_hull_meV_per_atom": 19, "magnetic_order": "none"}, "notes_on_the_results": {"notes": ["The remaining notes are on the crystal's structure and ground state.", "The crystal lies 19 meV per atom above another structure of this formula, one from our own calculations in space group Pnma too but with its atoms arranged differently."]}, "run_times": {"this_property": ["Our DFT code, r²SCAN single point with Bader charges (12 atoms, 504 k-points): 47 s on 4 vCPUs (Intel Xeon)."]}}